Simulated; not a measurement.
{"formula": "KMnInI4", "space_group": "P2_1/m", "property": "altermagnetism and spin splitting", "method": {"name": "r²SCAN+U+rVV10 (U = 1.7 eV on Mn)", "program": "dft", "known_error": "Its classing of a given order agreed with a second analysis for all 137 antiferromagnets in our tests, so it is as sure as the calculated order and structure."}, "notes": ["These values belong to the calculated collinear order, which may well not be the real one, and another order would have others.", "The values leave out spin–orbit coupling.", "The remaining notes are on the crystal's structure and ground state.", "In our tests on five chlorides and bromides, the gap in r²SCAN with a U was up to 1.5 eV too narrow.", "r²SCAN+U+rVV10 can choose the wrong magnetic order, or give one to a crystal that really has none."], "values": {"is_altermagnet": false, "largest_spin_moment_within_a_sphere_μB": 4.49}, "structure": {"cell": {"a": 7.913, "b": 7.995, "c": 9.309, "beta": 107.52}, "sites": [["K", "2e", 0.2311, 0.25, 0.0592], ["Mn", "2e", 0.7691, 0.25, 0.1979], ["In", "2e", 0.2395, 0.25, 0.5589], ["I", "2e", 0.5796, 0.25, 0.3943], ["I", "2e", 0.5827, 0.25, 0.9022], ["I", "4f", -0.0064, 0.0067, 0.7409]], "relaxed_in": "r²SCAN+U+rVV10 (U = 1.7 eV on Mn)", "starting_structure": "a calculated one from the Alexandria database"}, "ground_state": {"method": "r²SCAN+U+rVV10", "program": "dft", "energy_above_hull_meV_per_atom": 40, "magnetic_order": "antiferromagnetic"}, "notes_on_the_results": {"notes": ["In the calculated order, spins are opposed in all of the Mn–Mn pairs at 6.18 Å and in all at 6.97 Å. The real crystal's pattern can be another.", "It isn't an altermagnet, since an inversion takes one spin's atoms to the other's, which makes the two spins' bands the same at every k-point. None of the orders that were searched is one."]}}